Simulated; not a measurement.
{"formula": "NaCe5Te8", "space_group": "I-4", "property": "relaxed structure and formation energy", "method": {"name": "r²SCAN+rVV10", "program": "dft", "known_error": "On compounds with a large volume per atom in our tests, it missed measured formation enthalpies by 0.06 eV per atom and volumes by 1.7% on average. Its competing phases and elements may have used any of our builds. Put on one zero, their energies agreed within 0.13 meV per atom in nine of ten, but about one magnetic run in fifty ended in another state."}, "notes": ["A learned potential took the relaxation's first steps, and DFT finished it. No distortion of lower symmetry was looked for, except any that an order of spins or orbitals brings, so the crystal may be unstable against one.", "The values with spin–orbit coupling rest on a further run, with no atom moved and the spins started along c. All the others leave it out.", "The hull is built from a list of measured and predicted phases of these elements, in the same method. Most of those were relaxed by a learned potential and then loosely by DFT, which in a few left the potential's cell as it was.", "A label such as Ce1 counts that element's sites, in the structure's order.", "The formation energy is relative to bcc Na, fcc Ce and trigonal Te.", "Our list of phases has no other structure of this formula, so none was compared.", "r²SCAN leaves the 4f electron of trivalent Ce at the Fermi level, which can make an insulator a metal. A partly filled 4f shell has several states in r²SCAN, and a calculation can end in one that is up to 0.1 eV per atom above the lowest.", "r²SCAN+rVV10 can choose the wrong magnetic order, or give one to a crystal that really has none.", "The moment on Ce is the spin alone, without the orbital moment, which opposes the spin and is usually larger."], "caution": "Some of these results are doubtful; see the notes after them.", "values": {"formation_energy_eV_per_atom": -1.692, "energy_above_hull_meV_per_atom": 0, "cohesive_energy_eV_per_atom": 4.76, "band_gap_eV": 0.9, "gap_is_direct": false, "least_direct_gap_eV": 0.91, "density_g_per_cm3": 6.57, "volume_Å3_per_atom": 31.49, "magnetic_order": "ferrimagnetic", "kind_of_order_is_decided_in_this_method": false, "net_moment_μB_per_formula_unit": 1.0, "formation_energy_with_spin_orbit_eV_per_atom": -1.682, "band_gap_with_spin_orbit_eV": 0.85, "dimensions_of_bonding": 3, "is_polar": false, "nearest_neighbours_Å": {"Ce–Te": 3.2, "Na–Te": 3.21}, "neighbours": {"Na": "8 Te (4 at 3.21 and 4 at 3.51 Å)", "Ce1": "8 Te (4 at 3.21 and 4 at 3.40 Å)", "Ce2": "8 Te at 3.20 to 3.43 Å", "Te1": "5 Ce at 3.21 to 3.43 Å and 1 Na at 3.21 Å", "Te2": "5 Ce at 3.20 to 3.43 Å and 1 Na at 3.51 Å"}, "lowest_mixture_of_other_formulas": [{"formula": "Ce2Te3", "space_group": "Pnma", "share_of_atoms": 0.714, "formation_energy_eV_per_atom": -1.74, "structure_is_from": "the Materials Project"}, {"formula": "NaCeTe2", "space_group": "Fd-3m", "share_of_atoms": 0.286, "formation_energy_eV_per_atom": -1.569, "structure_is_by_analogy": true}], "energy_above_that_mixture_meV_per_atom": 0}, "structure": {"cell": {"a": 9.565, "c": 9.639}, "sites": [["Na", "2a", 0, 0, 0], ["Ce", "2c", 0, 0.5, 0.25], ["Ce", "8g", 0.1265, 0.2531, 0.6292], ["Te", "8g", 0.0742, 0.3235, 0.9524], ["Te", "8g", 0.0752, 0.1789, 0.3095]], "relaxed_in": "r²SCAN+rVV10", "before_relaxation": {"source": "a calculated one, made by putting other elements into a structure from the Materials Project or the Crystallography Open Database and relaxing it with the learned potential PET-OMat", "space_group": "I-4", "cell": {"a": 9.666, "c": 9.688}, "sites": [["Na", "2a", 0, 0, 0], ["Ce", "2c", 0, 0.5, 0.25], ["Ce", "8g", 0.127, 0.2525, 0.6295], ["Te", "8g", 0.0747, 0.326, 0.9523], ["Te", "8g", 0.0755, 0.1792, 0.3099]]}}, "notes_on_the_results": {"notes": ["Through its 8 Te, Na shares faces with 8 Ce, edges with 4 Ce, and corners with 8 Ce. Through its 8 Te, Ce1 shares faces with 8 Ce, edges with 4 Na, and corners with 8 Ce. Through its 8 Te, Ce2 shares faces with 2 Na and 6 Ce, edges with 4 Ce, and corners with 2 Na and 6 Ce.", "The relaxed crystal is itself among the listed phases, one built by analogy.", "The magnetic order is undecided, since the lowest states are too close to rank with confidence.", "The magnetic order is in doubt, since the runs that ranked the orders may have filled the orbitals differently.", "The band gap is indirect, from Γ to a point near k = (0.38, 0.13, 0.04). At their nearest, the two edges' k-points lie 0.26 Å⁻¹ apart. Both edges of the gap belong to the majority spin. The least direct gap within one spin lies at a point near k = (0.24, 0.02, 0.01). Here k is in the reciprocal axes of the conventional cell.", "Beside the open 4f shell of trivalent Ce, the gap in r²SCAN+rVV10 usually opens at the 4f levels, and one of this size was typically a third of HSE06's in our tests."]}, "run_times": {"relaxation_and_ground_state": ["The learned potential PET-MAD, first guess at the structure, which DFT may not use (14 atoms): 11 s on 4 vCPUs (AMD EPYC).", "r²SCAN+rVV10 single point (14 atoms, 3×3×3 k-mesh, spin-polarised): 9.4 min on 4 vCPUs (AMD EPYC).", "r²SCAN+rVV10 single point, 16 runs (spin-polarised): from 2.3 min (14 atoms, 72 k-points, light settings) to 42 min (28 atoms, 50 k-points) on 16 vCPUs (Intel Xeon), summing to 5.5 h.", "r²SCAN+rVV10 relaxation, with its SCF unconverged (14 atoms, 96 k-points, spin-polarised): 5.1 min on 16 vCPUs (Intel Xeon).", "r²SCAN+rVV10 relaxation (14 atoms, 96 k-points, spin-polarised, 5 steps): 19 min on 16 vCPUs (Intel Xeon).", "r²SCAN+rVV10 single point (14 atoms, 72 k-points, light settings): 12 s on 4 vCPUs (AMD EPYC).", "r²SCAN+rVV10 single point, 6 runs (spin-polarised): from 57 s (14 atoms, 96 k-points) to 2.7 min (28 atoms, 64 k-points, light settings) on 16 vCPUs, summing to 9.5 min.", "r²SCAN+rVV10 single point with band energies, 3 runs (14 atoms, spin-polarised): from 42 s (3×3×3 k-mesh, bands at 16 k-points) to 3.6 min (96 k-points, bands at 133 k-points) on 16 vCPUs (Intel Xeon), summing to 6.8 min.", "r²SCAN+rVV10+SOC single point with band energies (14 atoms, 3×3×3 k-mesh, bands at 16 k-points): 4.8 min on 16 vCPUs (Intel Xeon).", "Together these used 101 vCPU-hours."]}}